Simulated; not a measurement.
{"formula": "LaPd2Ge2", "space_group": "P4/nmm", "property": "orbital make-up of the electronic states", "method": {"name": "r²SCAN, with Löwdin's projections of the states", "program": "our DFT code", "known_error": "In our tests on 61 crystals, our DFT code and VASP agreed within 0.05 eV on a centre and 1 point on a share nine times in ten, but another choice of orbitals often changes a share by 10 to 60% of itself, and typically moves a centre by 0.1 eV, or by 0.3 for an early metal's d and 0.7 for a metal's p."}, "notes": ["Our DFT code projects the states on free atoms' orbitals, made orthogonal by Löwdin's method, and our own script averages over energy, so counts and shares are approximate.", "A shell's centre is the mean energy of the middle 80% of its filled states, over all its element's atoms, and its marks are the means around their 10% and 90% points. Its count includes its share of the bonds, so a formally empty shell has one too.", "Energies are from the Fermi level, and states are counted down to −12 eV, or −17 for La 5d, Ge 4s and Ge 4p. A shell may have gaps between its marks, so its centre is a mean and needn't be a level. Weight in a distant band can pull a mark far out, and the centre too.", "Densities of states are of both spins, and are converged to about 5%, except beside narrow peaks and in dips. Those at the Fermi level are averaged over about 0.1 eV, so beside a steep edge they take in its tail.", "The rest of the states lies in shells that aren't named, such as most elements' outer s, or in no orbital, as between the atoms. Most metals' empty p shells aren't projected on, so their neighbours' counts and shares take in part of that weight.", "The d shell of La is wide enough to take in part of the neighbours' states, so its weight in the filled states and at the Fermi level can be too high.", "The f shell of La is empty in the free atom, so its count is mixed in from other states, and its weight in the filled states and at the Fermi level depends much on the projection."], "structure": {"origin_choice": 2, "cell": {"a": 4.405, "c": 10.043}, "sites": [["La", "2c", 0.25, 0.25, 0.2538], ["Pd", "2a", 0.75, 0.25, 0], ["Pd", "2c", 0.25, 0.25, 0.6243], ["Ge", "2b", 0.75, 0.25, 0.5], ["Ge", "2c", 0.25, 0.25, 0.8727]], "relaxed_in": "r²SCAN", "starting_structure": "a calculated one from the Alexandria database"}, "values": {"filled_shells": {"La 5d": {"electrons_per_atom": 2.1, "centre_eV": -2.5, "lower_mark_eV": -7.7, "upper_mark_eV": -0.3}, "La 4f": {"electrons_per_atom": 0.2, "centre_eV": -1.97, "lower_mark_eV": -5.3, "upper_mark_eV": -0.2}, "Pd 4d": {"electrons_per_atom": 9.2, "centre_eV": -3.61, "lower_mark_eV": -5.1, "upper_mark_eV": -2.0}, "Ge 4s": {"electrons_per_atom": 1.4, "centre_eV": -8.77, "lower_mark_eV": -10.2, "upper_mark_eV": -2.9}, "Ge 4p": {"electrons_per_atom": 2.8, "centre_eV": -3.08, "lower_mark_eV": -5.5, "upper_mark_eV": -0.5}}, "states_at_the_fermi_level_per_eV_per_atom": 0.54, "mean_states_per_eV_per_atom_in_ranges_from_the_fermi_level": {"−1.5 to 0 eV": 0.56, "−0.3 to 0 eV": 0.55, "0 to 0.3 eV": 0.47, "0 to 1.5 eV": 0.38}, "shares_at_the_fermi_level_percent": {"Ge 4p": 36, "La 5d": 28, "Pd 4d": 23, "Ge 4s": 4, "La 4f": 4, "the rest": 6}, "states_at_the_fermi_level_per_eV_per_atom_of_its_element": {"La 5d": 0.75, "La 4f": 0.095, "Pd 4d": 0.31, "Ge 4s": 0.059, "Ge 4p": 0.49}}, "ground_state": {"method": "r²SCAN", "program": "our DFT code", "energy_above_hull_meV_per_atom": 0, "magnetic_order": "none"}, "notes_on_the_results": {"notes": ["Within 1.5 eV of the Fermi level the density of states, per eV and atom and averaged over about 0.1 eV, is highest (0.77) at −0.75 eV. Within 1.5 eV of the Fermi level it is lowest (0.28) at +1.30 eV."]}, "run_times": {"this_property": ["Our DFT code, r²SCAN single point with density of states (10 atoms, 256 k-points, 1,575-point k-mesh for the density of states): 20 s on 16 vCPUs (AMD EPYC)."]}}